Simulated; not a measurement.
{"formula": "TiCoSb", "space_group": "F-43m", "property": "point defect", "of": {"defect": "Te on Sb's site"}, "method": {"name": "HSE06 supercell at one k-point, with the atoms held where r²SCAN left them after a search in PBEsol, and corrected for its size", "program": "VASP 6.6.1, with our DFT code for the band gap and the permittivities, and pydefect 0.10.1 for the correction", "known_error": "Twenty donors' levels were 0.13 eV from measured ones on average, but the eight deeper than 0.1 eV were 0.3 off and the worst 1.2."}, "notes": ["Charges from +1 to −1 were calculated, in a supercell of 48 atoms whose images lie 10.1 Å apart. There, at one mean-value k-point, away from Γ, VASP relaxed eight defect structures with PBEsol, and then, with r²SCAN, the best at each charge that the defect held. A relaxation stops, often at its first step in the second functional, once it is predicted to gain under 4 meV more in the first or 8 meV in the second, and that gain is counted. One that runs out of steps may have up to 50 meV left. The size correction (after Kumagai and Oba) uses a static permittivity of 29.", "Only the nearest neighbours are listed, so longer bonds may be left out.", "HSE06 may make the gap of a non-magnetic compound of Co far too wide, as it does pyrite's by over 1 eV, so levels may lie nearer one edge or both than is given.", "The remaining notes are on the crystal's structure and ground state.", "The gap in r²SCAN is typically 20 to 30% too narrow, by our tests."], "caution": "Some of these results are doubtful; see the notes after them.", "values": {"host_band_gap_eV": 1.41}, "structure": {"cell": {"a": 5.853}, "sites": [["Ti", "4a", 0, 0, 0], ["Co", "4c", 0.25, 0.25, 0.25], ["Sb", "4b", 0.5, 0.5, 0.5]], "relaxed_in": "r²SCAN", "starting_structure": "a calculated one from the Materials Project"}, "ground_state": {"method": "r²SCAN", "program": "our DFT code", "energy_above_hull_meV_per_atom": 0, "magnetic_order": "none"}, "notes_on_the_results": {"notes": ["VASP then ran HSE06 on two of the defect's structures and on the perfect cell, with the atoms held. Those are the states that were stable in r²SCAN or might become so, and the hybrid hasn't tested any other charge. The valence-band top is the perfect cell's highest level, moved by r²SCAN's step from its k-point to the true top, and the gap of 1.4 eV is HSE06's by our DFT code. These values leave out spin–orbit coupling, which narrows the ground state's gap by 0.02 eV.", "A carrier is widely spread in the hybrid. In so small a cell its exchange with itself and the size correction then make its level too deep, so that isn't settled.", "As the Fermi level rises through the gap, the defect's charge seems to go from +1 to 0. (+1/0) isn't settled, and came out 0.95 eV above the valence-band top and 0.46 eV below the conduction-band bottom. No negative state was found to be stable in the gap.", "Counting from the valence-band top, the study from r²SCAN's energies, in the same gap, has (+1/0) shallow, about 0.032 eV from the conduction-band bottom by a hydrogen-like model.", "At a charge of +1, it has 4 Co at 2.51 Å and 6 Ti at 2.95 Å, where Sb had 4 Co at 2.53 Å and 6 Ti at 2.93 Å. At a charge of 0, with one unpaired electron, it has 4 Co at 2.51 Å and 6 Ti at 2.95 Å, where Sb had 4 Co at 2.53 Å and 6 Ti at 2.93 Å.", "At a charge of 0 a carrier has a wide orbital, which in so small a cell gains up to 0.16 eV too much by exchange with itself, so it may be bound that much less.", "At a charge of 0 the host's own atoms have taken moments in the hybrid, which the runs without spin lack. That can make it far too stable, so these levels and energies can't be trusted. At a charge of −1 the extra electrons spread widely from each of the search's usual starting structures that settled in PBEsol, whose conduction band lies too low. So four distorted starting structures were relaxed again at a k-point where that band lies 0.17 eV higher. None gave a settled structure with those electrons localised in the gap. A DX centre isn't ruled out."]}, "run_times": {"this_property": ["Our DFT code, r²SCAN single point (3 atoms, 6×6×6 k-mesh): 4 s on 4 vCPUs (Intel Xeon 6975P-C).", "Our DFT code, HSE06 single point with band energies (3 atoms, 7×7×7 k-mesh, bands at 5 k-points): 44 s on 16 vCPUs (AMD EPYC).", "Our DFT code, r²SCAN single point with band energies (3 atoms, 7×7×7 k-mesh, bands at 4 k-points): 5 s on 4 vCPUs (AMD EPYC).", "Our DFT code, r²SCAN DFPT Γ-point phonons, permittivity and Born charges with their ground state (3 atoms, 7×7×7 k-mesh, further k-points of its own for the field's response): 8 s on 4 vCPUs (AMD EPYC).", "pydefect, finite-size charge corrections, 8 runs: 2 to 3 s each on 4 vCPUs (AMD EPYC), summing to 23 s.", "Its runs, timed or not, include those on the perfect crystal, and the semilocal search for the defect's structures."]}}